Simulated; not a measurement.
{"formula": "Cu6GaO8", "space_group": "Fm-3m", "property": "magnetic moments under pressure", "method": {"name": "r²SCAN, from cells of slightly less and more volume with the shape and atoms relaxed, at 0 K", "program": "dft", "known_error": "In our tests of r²SCAN on three strongly magnetic metals, the net moment's fall with pressure was within 12% of the measured one in two of them, but three times too small in YFe₂, and in 29 crystals whose d ln m/d ln V was 1 or more, another meta-GGA found no magnetic order in half, and typically differed by a factor of two in the rest."}, "notes": ["The remaining notes are on the crystal's structure and ground state.", "Without a U, r²SCAN can turn an insulating oxide or halide with moments into a metal.", "r²SCAN can give a metal moments that are too large, or that the real one lacks, and can choose the wrong order."], "caution": "The crystal's structure or ground state is in some doubt; see the notes after the results.", "structure": {"cell": {"a": 9.011}, "sites": [["Cu", "24d", 0, 0.25, 0.25], ["Ga", "4a", 0, 0, 0], ["O", "32f", 0.1386, 0.1386, 0.1386]], "relaxed_in": "r²SCAN", "starting_structure": "a calculated one, made by putting other elements into a structure from the Materials Project or the Crystallography Open Database and relaxing it with the learned potential PET-OMat"}, "values": {"log_moment_slope_with_log_volume": 0.57, "hydrostatic_bulk_modulus_GPa": 155}, "ground_state": {"method": "r²SCAN", "program": "dft", "energy_above_hull_meV_per_atom": 68, "magnetic_order": "ferrimagnetic", "kind_of_order_is_decided_in_this_method": false}, "notes_on_the_results": {"notes": ["With 2% less and more volume (steps of 0.02 in ln V), and the shape and atoms relaxed, in the same magnetic order, the pressure changes by +3.24 and −2.95 GPa, which is a bulk modulus of 155 GPa.", "The integral of the spin density's size, which is 0.26 μB per atom, changes by −1.18% when squeezed and by +1.11% when stretched, so d ln m/d ln V is 0.57. The net moment doesn't change.", "The remaining notes are on the crystal's structure and ground state.", "The magnetic order is undecided, since most of the net moment is that of Cu spins, alone or in chains or layers, on which the other spins' couplings largely cancel, and no order was obtained that differs only in that these alternate.", "In its magnetic order, a distortion strains the crystal by up to 2.1% and shifts atoms by up to 0.08 Å, which is averaged out in the structure that is given."]}, "run_times": {"this_property": ["r²SCAN relaxation in a fixed cell, 9 runs (15 atoms, 8×8×8 k-mesh, spin-polarised): from 33 s (3 steps) to 83 s (5 steps) on 16 vCPUs (AMD EPYC), summing to 9.0 min."]}}